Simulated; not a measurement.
{"material": "amorphous SiO₂/largely crystalline HfO₂ with an oxide layer of 75% Li and 25% Al", "family": "dipole layers between amorphous silica and largely crystalline hafnia", "design": {"dopant": "Al", "codopant": "Li", "share": 75}, "added_cations_1e14_per_cm2": {"Al": 1.81, "Li": 5.44}, "method": "Learned potentials made this structure. NEP89 quenched the two films, and PET-MAD relaxed them, and then, with every mass set to 25 u, melted the middle of the stack at 5000 K, held it at 3200 K for 4.5 ps, cooled it to 1400 K in 9 ps and then to 100 K, and relaxed it. r²SCAN at 500 eV (PAW, Γ point, dipole correction) then relaxed it for up to 12 steps, towards 0.12 eV/Å. Atoms tagged 0 stayed where the potentials put them, and those tagged 2 moved as one body. The undoped stacks' and crystalline oxides' values were calculated beforehand in the DFT code, with the same PAW files. A threshold shift is the vacuum step of a blank, which is the same stack with a layer of HfO₂, less this stack's.", "check_against_measurements": "This method missed its check: for six elements, differences between mean shifts were 0.32 V off, where 0.25 was allowed and predicting no change gives 0.44. That supports a large change's direction, and not its size. The other quantities are unchecked. Measured with Al alone, in other stacks: +40 mV for each 10¹⁴/cm² (Suarez-Segovia et al., IEEE Electron Device Letters), and +0.12 V for 0.56 nm of its oxide (Zheng et al., IEEE Transactions on Electron Devices, 2022). No measured shift was compared for Li.", "limits": "There is no silicon channel, gate metal or fixed charge, and the layer was put at the interface by hand. The potentials have no explicit long-range electrostatics. PET-MAD's energies favour large dipoles more than r²SCAN's do, so it probably exaggerates differences between layers. The slab's free faces can set its gap. The melt's height is fixed by an assumed volume for each oxide, which the added thickness mostly repeats.", "note": "This is one small glass. Its step scatters from glass to glass by 0.6 to 1.2 V, depending on the layer, so only the mean of many is a prediction. A state's shares are as the DFT code divides it among the atoms, and another division would give other shares.", "zero_of_the_shifts": "The blank only adds HfO₂ to HfO₂, which should shift nothing, yet its vacuum step lies 0.26 ± 0.05 V from that of the stack with no layer, for an unknown cause. So the zero of these shifts is unsure by about that much, and those from the blank were mostly more negative than the measured ones.", "threshold_shift_of_all_cells_V": {"mean": -0.633, "standard_error": 0.081, "cells": 126, "mean_from_the_stack_with_no_layer": -0.372}, "r2SCAN": {"vacuum_step_hafnia_less_silica_eV": -1.182, "slab_gap_eV": 4.39, "highest_filled_state_shares": {"O": 0.95, "Si": 0.02, "Hf": 0.02, "Li": 0.0, "Al": 0.01}, "lowest_empty_state_shares": {"O": 0.39, "Si": 0.0, "Hf": 0.61, "Li": 0.0, "Al": 0.0}, "threshold_shift_V": -0.675, "largest_force_left_eV_per_angstrom": 0.107, "dopants": {"Al": {"effective_coordination_number": 3.94, "oxygen_bond_angstrom": 1.76, "share_of_its_oxygens_on_Si": 0.29, "share_of_its_oxygens_on_Hf": 0.71}, "Li": {"effective_coordination_number": 2.77, "oxygen_bond_angstrom": 1.95, "share_of_its_oxygens_on_Si": 0.62, "share_of_its_oxygens_on_Hf": 0.5}}, "Si_O_Si_bridges": 43, "oxygens_on_one_Si": 10, "O_O_bonds": 0}, "structure_from_the_learned_potentials": {"cell_angstrom": [10.5, 10.5, 27.0], "elements": "O O Si O Si O O O O O Si Si O O O O O O O Si O O Si O O O O O Si O O O O Si O Si O Si O O Si O O O Si O O O Si O Si Si Si Si Si O O O O O O O O O Si Si Si Si O Si O Si Hf O O O Hf Hf O O O O O O Hf Hf O O O O O O O O O O O O O O O Hf Hf O O Hf Hf O O Hf Hf O O O Hf O O Hf Hf Hf O Hf O O O O O Hf O O Hf Hf O Hf O O O O Hf Hf O O Hf Hf Li Li Li O O O O O Li Al Al Li Li O", "tags": "00010011011110000011101100110101000001010110010010111111110011111000000011221221212122212111122122222211211112222122112211212112221121111212111211111111111111", "positions_angstrom": [[3.497, 2.172, 6.141], [4.709, 10.22, 8.468], [0.591, 2.062, 8.503], [7.508, 2.581, 9.359], [2.102, 1.363, 6.151], [1.678, 7.81, 5.043], [0.828, 2.01, 10.074], [4.019, 5.184, 12.444], [9.574, 1.588, 8.159], [8.681, 0.188, 10.265], [6.832, 4.037, 9.657], [9.253, 5.237, 11.318], [5.481, 3.845, 10.553], [1.025, 2.388, 5.485], [9.637, 4.157, 6.234], [4.038, 8.484, 5.695], [7.383, 0.137, 8.11], [5.687, 0.768, 6.301], [4.751, 8.142, 10.639], [4.062, 4.512, 10.966], [10.101, 6.038, 10.184], [10.448, 8.305, 8.776], [4.6, 1.005, 9.491], [7.788, 4.915, 10.632], [1.365, 6.654, 7.424], [8.922, 6.267, 7.854], [8.067, 7.744, 9.908], [2.32, 7.869, 9.709], [2.509, 8.99, 5.801], [7.356, 9.912, 12.252], [2.26, 10.498, 5.276], [3.235, 1.038, 10.327], [4.19, 7.248, 8.072], [8.236, 1.189, 8.978], [9.948, 6.637, 5.508], [6.011, 10.142, 7.442], [7.526, 5.428, 5.814], [3.816, 7.276, 9.624], [5.747, 3.474, 6.216], [4.944, 9.858, 12.724], [4.978, 2.168, 6.755], [8.904, 6.327, 12.494], [9.899, 3.941, 11.958], [4.911, 2.234, 8.398], [9.001, 5.64, 6.362], [5.748, 7.235, 12.807], [5.216, 6.1, 6.176], [1.629, 1.094, 7.699], [8.941, 10.194, 11.882], [0.963, 3.523, 7.863], [4.549, 8.336, 12.275], [9.339, 7.133, 9.179], [6.065, 0.43, 12.202], [2.138, 2.047, 11.046], [9.573, 7.476, 13.482], [3.794, 5.723, 9.966], [3.147, 8.028, 12.899], [2.85, 3.496, 10.869], [6.573, 4.87, 8.268], [2.074, 9.091, 7.354], [6.428, 5.405, 16.435], [5.787, 0.76, 10.604], [6.248, 7.861, 16.197], [9.592, 0.908, 12.61], [5.15, 5.796, 13.478], [6.244, 4.941, 6.661], [4.938, 7.596, 6.703], [1.471, 7.997, 8.349], [6.199, 8.6, 6.976], [1.042, 6.544, 5.824], [1.518, 5.007, 5.541], [0.704, 3.779, 6.26], [9.766, 9.416, 17.81], [4.575, 5.292, 18.282], [6.346, 6.699, 20.142], [9.846, 4.176, 19.952], [6.358, 3.949, 17.777], [8.096, 5.583, 20.434], [8.092, 9.463, 21.888], [8.034, 0.132, 18.28], [6.346, 4.174, 19.95], [8.116, 5.368, 18.329], [2.845, 6.698, 20.143], [9.777, 0.23, 16.344], [4.595, 5.584, 20.434], [1.094, 0.336, 20.42], [8.099, 7.024, 21.954], [9.027, 2.397, 14.861], [9.845, 1.455, 20.134], [3.467, 10.147, 15.992], [6.246, 4.646, 13.645], [0.824, 2.808, 18.01], [8.058, 8.137, 17.929], [4.593, 9.464, 21.892], [4.596, 7.023, 21.957], [4.634, 2.803, 17.869], [6.343, 9.427, 19.938], [4.594, 4.21, 21.903], [9.846, 6.701, 20.132], [4.593, 1.768, 21.949], [9.846, 9.43, 19.936], [6.346, 8.173, 21.524], [2.663, 3.705, 17.916], [4.598, 0.156, 18.235], [2.845, 9.424, 19.938], [8.094, 6.687, 16.553], [9.824, 4.094, 17.881], [4.213, 2.699, 14.587], [6.358, 2.662, 15.914], [1.094, 5.584, 20.433], [9.846, 8.171, 21.519], [1.096, 4.21, 21.905], [1.095, 1.767, 21.951], [9.7, 5.274, 16.223], [2.845, 8.173, 21.525], [2.844, 1.45, 20.132], [1.183, 10.197, 18.214], [4.584, 1.357, 16.396], [9.845, 2.917, 21.532], [6.345, 2.916, 21.53], [1.655, 1.795, 12.523], [10.364, 2.604, 13.349], [8.094, 4.21, 21.906], [10.348, 7.725, 16.898], [2.844, 4.174, 19.949], [8.482, 7.617, 14.687], [4.65, 8.1, 18.113], [4.594, 0.334, 20.418], [1.09, 7.022, 21.954], [6.345, 1.451, 20.136], [6.35, 9.29, 17.755], [8.127, 1.395, 16.306], [8.095, 1.768, 21.952], [3.01, 9.28, 17.734], [1.166, 3.7, 14.383], [8.188, 2.84, 17.733], [4.336, 6.272, 14.749], [1.094, 9.462, 21.891], [1.013, 6.316, 16.159], [8.095, 0.337, 20.419], [6.415, 0.143, 16.19], [2.639, 7.564, 16.573], [4.632, 6.59, 16.708], [2.845, 2.916, 21.528], [2.955, 8.924, 14.591], [2.054, 6.598, 12.987], [6.766, 8.452, 14.448], [0.512, 6.988, 14.139], [6.269, 1.718, 13.092], [9.64, 8.797, 12.454], [1.1, 5.376, 18.193], [2.719, 4.813, 16.213], [7.283, 6.994, 11.429], [2.673, 3.355, 15.084], [5.907, 3.027, 14.204], [7.292, 9.327, 9.838], [0.988, 1.223, 16.937], [2.633, 2.171, 16.448]]}, "structure_after_r2SCAN": {"cell_angstrom": [10.5, 10.5, 27.0], "elements": "O O Si O Si O O O O O Si Si O O O O O O O Si O O Si O O O O O Si O O O O Si O Si O Si O O Si O O O Si O O O Si O Si Si Si Si Si O O O O O O O O O Si Si Si Si O Si O Si Hf O O O Hf Hf O O O O O O Hf Hf O O O O O O O O O O O O O O O Hf Hf O O Hf Hf O O Hf Hf O O O Hf O O Hf Hf Hf O Hf O O O O O Hf O O Hf Hf O Hf O O O O Hf Hf O O Hf Hf Li Li Li O O O O O Li Al Al Li Li O", "tags": "00010011011110000011101100110101000001010110010010111111110011111000000011221221212122212111122122222211211112222122112211212112221121111212111211111111111111", "positions_angstrom": [[3.497, 2.172, 6.141], [4.709, 10.22, 8.468], [0.591, 2.062, 8.503], [7.524, 2.597, 9.353], [2.102, 1.363, 6.151], [1.678, 7.81, 5.043], [0.865, 1.996, 10.069], [4.041, 5.253, 12.385], [9.574, 1.588, 8.159], [8.692, 0.237, 10.264], [6.837, 4.045, 9.653], [9.262, 5.269, 11.254], [5.477, 3.842, 10.534], [1.025, 2.388, 5.485], [9.637, 4.157, 6.234], [4.038, 8.484, 5.695], [7.383, 0.137, 8.11], [5.687, 0.768, 6.301], [4.768, 8.243, 10.538], [4.062, 4.529, 10.931], [10.119, 6.037, 10.118], [10.448, 8.305, 8.776], [4.626, 1.005, 9.48], [7.768, 4.973, 10.608], [1.365, 6.654, 7.424], [8.922, 6.267, 7.854], [8.062, 7.755, 9.879], [2.313, 7.872, 9.708], [2.509, 8.99, 5.801], [7.41, 10.0, 12.299], [2.26, 10.498, 5.276], [3.285, 1.036, 10.346], [4.19, 7.248, 8.072], [8.236, 1.189, 8.978], [9.948, 6.637, 5.508], [6.011, 10.142, 7.442], [7.526, 5.428, 5.814], [3.813, 7.307, 9.611], [5.747, 3.474, 6.216], [4.98, 9.963, 12.666], [4.978, 2.168, 6.755], [8.982, 6.393, 12.412], [9.847, 3.922, 11.826], [4.911, 2.234, 8.398], [9.001, 5.64, 6.362], [5.776, 7.357, 12.651], [5.216, 6.1, 6.176], [1.629, 1.094, 7.699], [8.989, 10.312, 11.868], [0.963, 3.523, 7.863], [4.573, 8.451, 12.166], [9.339, 7.147, 9.158], [6.124, 0.518, 12.157], [2.173, 2.033, 11.043], [9.661, 7.61, 13.303], [3.816, 5.75, 9.944], [3.154, 8.161, 12.75], [2.86, 3.498, 10.873], [6.573, 4.87, 8.268], [2.074, 9.091, 7.354], [6.493, 5.713, 16.175], [5.854, 0.771, 10.551], [6.297, 8.182, 15.925], [9.562, 1.039, 12.642], [5.206, 5.934, 13.334], [6.244, 4.941, 6.661], [4.938, 7.596, 6.703], [1.471, 7.997, 8.349], [6.199, 8.6, 6.976], [1.042, 6.544, 5.824], [1.518, 5.007, 5.541], [0.704, 3.779, 6.26], [9.822, 9.702, 17.541], [4.637, 5.624, 18.004], [6.383, 7.032, 19.859], [9.883, 4.51, 19.669], [6.373, 4.264, 17.516], [8.132, 5.917, 20.151], [8.128, 9.796, 21.605], [8.076, 0.468, 17.996], [6.383, 4.508, 19.668], [8.166, 5.688, 18.058], [2.882, 7.032, 19.861], [9.774, 0.445, 16.036], [4.632, 5.918, 20.151], [1.131, 0.67, 20.137], [8.136, 7.357, 21.671], [9.28, 2.777, 14.88], [9.882, 1.789, 19.851], [3.481, 10.454, 15.714], [6.368, 4.845, 13.425], [0.831, 3.073, 17.736], [8.097, 8.462, 17.662], [4.63, 9.797, 21.609], [4.632, 7.357, 21.674], [4.634, 3.134, 17.568], [6.379, 9.76, 19.656], [4.63, 4.543, 21.62], [9.882, 7.035, 19.849], [4.63, 2.102, 21.666], [9.882, 9.763, 19.654], [6.383, 8.507, 21.242], [2.646, 3.977, 17.648], [4.62, 0.493, 17.951], [2.882, 9.758, 19.655], [8.145, 6.974, 16.321], [9.833, 4.365, 17.601], [4.294, 2.991, 14.345], [6.441, 2.95, 15.689], [1.131, 5.918, 20.15], [9.882, 8.505, 21.236], [1.133, 4.544, 21.622], [1.132, 2.101, 21.668], [9.754, 5.577, 15.976], [2.882, 8.506, 21.242], [2.881, 1.784, 19.85], [1.222, 10.528, 17.927], [4.599, 1.656, 16.13], [9.882, 3.251, 21.249], [6.382, 3.25, 21.248], [1.704, 1.724, 12.519], [10.467, 2.749, 13.273], [8.131, 4.543, 21.624], [10.425, 8.024, 16.686], [2.88, 4.508, 19.666], [8.56, 7.862, 14.47], [4.707, 8.452, 17.868], [4.63, 0.668, 20.136], [1.127, 7.356, 21.672], [6.382, 1.785, 19.853], [6.391, 9.608, 17.481], [8.166, 1.676, 16.143], [8.132, 2.101, 21.67], [3.04, 9.593, 17.459], [1.358, 4.053, 13.876], [8.186, 3.142, 17.56], [4.363, 6.404, 14.582], [1.13, 9.796, 21.608], [1.077, 6.601, 15.959], [8.132, 0.671, 20.136], [6.446, 0.444, 15.914], [2.704, 7.841, 16.382], [4.706, 6.942, 16.475], [2.882, 3.25, 21.246], [2.892, 9.445, 14.179], [2.209, 6.586, 12.957], [6.92, 8.831, 14.189], [0.601, 7.177, 13.954], [6.338, 1.851, 12.976], [9.738, 8.907, 12.266], [1.127, 5.653, 17.949], [2.657, 5.068, 15.952], [7.278, 6.939, 11.351], [2.74, 3.664, 14.784], [5.995, 3.243, 13.984], [7.308, 9.338, 9.858], [0.994, 1.508, 16.627], [2.636, 2.462, 16.129]]}, "run_times": ["melt and quench of 2 cells with the learned potential PET-MAD, 64 runs (158 atoms): 1,994 to 8,509 s each on 4 vCPUs (AMD EPYC, Intel Xeon).", "r²SCAN relaxation, 126 runs (158 atoms): 89 to 1,089 s each on 16 vCPUs (AMD EPYC, Intel Xeon).", "HSE06 single point, 4 runs (158 atoms): 384 to 628 s each on 16 vCPUs (AMD EPYC, Intel Xeon)."]}